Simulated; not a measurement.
{"series": "Wet etching of SiF₃–SiF₃, with 3 further water molecules", "what_changes": "the etchant", "about": "These values are gathered from the members' own records, and the series may have further members that aren't given here. A pair of members is compared in the methods that have both. The methods disagree on it if two put it in opposite orders, each by more than any stated margin, and it's otherwise too close to tell if one is within that margin. Signs are counted likewise. A percentage is null where the mean size is within the margin. Agreement between methods doesn't show that they're right.", "quantities": [{"quantity": "the free-energy barrier at 25 °C, in kJ/mol, as the largest rise from the separate reactants, their complex or an intermediate", "methods_and_checks": ["Each cluster is a free molecule, whose name gives the bond that breaks after a dash, or as atoms 1 and 2 of its SMILES, and one step's rate isn't a film's etch rate. The functionals' values are def2-TZVPD single points by PySCF 2.15.1, in SMD water unless another continuum is named, on B3LYP-D4's structures, which a learned potential proposed, and with B3LYP-D4's vibrations. Any CCSD(T) is Psi4 1.11's DLPNO, with MP2's correction to the basis limit and ωB97M-V's solvation. The separate reactants are the cluster alone, and the etchant with its waters, each at 1 mol/L but for water, which is pure. Every method's barrier is along the path whose top is the lowest found by ωB97M-V, though it may start from a minimum beside that path, and every method's highest free energy is on that same path, which needn't be the lowest by the other methods. These calculations missed their check against measurements. ωB97M-V's barriers are 13 kJ/mol (17%) off on average for molecules in water, and order 49 of 53 clearly different pairs rightly, but its differences are about as far off as the measured ones are large. Against films' etch rates it's 27 kJ/mol (30%) off for Si, Ge and their compounds, and 44 (54%) too low for metals' oxides. It orders only 24 of 35 clear pairs of films rightly, and wrongly makes nitride faster than silica in dilute HF, and Ge slower than Si in H₂O₂.", {"for": ["OH⁻"], "about": "Water's own path also runs in such a bath, so a barrier above water's doesn't mean that this etchant slows the step."}, {"for": ["H₂O₂, as an oxidant", "HO₂⁻, as an oxidant", "peracetic acid, as an oxidant"], "about": "In our oxidations by peroxides, ωB97M-V is on average 14 kJ/mol (about 12% of the barrier) above CCSD(T) at 100 highest saddles whose O–O is over 1.7 Å, by up to 49, but on average level with it at 292 shorter ones. So a barrier with a long O–O is probably too high, and its choice between two mechanisms with unlike O–O lengths is unreliable."}, {"for": ["H₂O₂, as an oxidant", "HO₂⁻, as an oxidant", "peracetic acid, as an oxidant"], "about": "The products' complex is the lowest oxidised form that was found, which may lie further steps beyond the last saddle."}], "members": [{"member": "water", "note": "Associative.", "ωB97M-V": 49.6, "PBE0-D3(BJ)": 57.7, "r²SCAN-D4": 60.2, "LC-ωPBE-D3(BJ)": 71.1, "ωB97M-V in C-PCM": 58.0}, {"member": "OH⁻", "note": "Associative. Its record lists a doubt.", "ωB97M-V": 35.5, "PBE0-D3(BJ)": 47.3, "r²SCAN-D4": 49.1, "LC-ωPBE-D3(BJ)": 58.6, "ωB97M-V in C-PCM": 45.7}, {"member": "HF", "note": "Associative. Its record lists a doubt.", "ωB97M-V": 59.6, "PBE0-D3(BJ)": 74.0, "r²SCAN-D4": 78.8, "LC-ωPBE-D3(BJ)": 87.7, "ωB97M-V in C-PCM": 60.4}, {"member": "F⁻", "note": "Associative.", "ωB97M-V": 42.9, "PBE0-D3(BJ)": 52.6, "r²SCAN-D4": 53.8, "LC-ωPBE-D3(BJ)": 64.1, "ωB97M-V in C-PCM": 46.2}, {"member": "HF₂⁻", "note": "Associative.", "ωB97M-V": 35.0, "PBE0-D3(BJ)": 46.2, "r²SCAN-D4": 50.2, "LC-ωPBE-D3(BJ)": 57.5, "ωB97M-V in C-PCM": 32.9}, {"member": "H₂O₂, as an oxidant", "note": "Oxidation in several steps.", "ωB97M-V": 26.6, "PBE0-D3(BJ)": 27.3, "r²SCAN-D4": 19.3, "LC-ωPBE-D3(BJ)": 52.2}, {"member": "HO₂⁻, as an oxidant", "note": "Oxidation in several steps.", "ωB97M-V": 32.4, "PBE0-D3(BJ)": 41.7, "r²SCAN-D4": 32.1, "LC-ωPBE-D3(BJ)": 50.1, "ωB97M-V in C-PCM": 41.2}, {"member": "peracetic acid, as an oxidant", "note": "Oxidation in several steps.", "ωB97M-V": 17.7, "PBE0-D3(BJ)": 25.0, "r²SCAN-D4": 20.4, "LC-ωPBE-D3(BJ)": 36.9, "ωB97M-V in C-PCM": 18.3}]}, {"quantity": "the path's highest free energy above the separate reactants at 25 °C, in kJ/mol", "methods_and_checks": ["Each cluster is a free molecule, whose name gives the bond that breaks after a dash, or as atoms 1 and 2 of its SMILES, and one step's rate isn't a film's etch rate. The functionals' values are def2-TZVPD single points by PySCF 2.15.1, in SMD water unless another continuum is named, on B3LYP-D4's structures, which a learned potential proposed, and with B3LYP-D4's vibrations. Any CCSD(T) is Psi4 1.11's DLPNO, with MP2's correction to the basis limit and ωB97M-V's solvation. The separate reactants are the cluster alone, and the etchant with its waters, each at 1 mol/L but for water, which is pure. Every method's barrier is along the path whose top is the lowest found by ωB97M-V, though it may start from a minimum beside that path, and every method's highest free energy is on that same path, which needn't be the lowest by the other methods. These calculations missed their check against measurements. ωB97M-V's barriers are 13 kJ/mol (17%) off on average for molecules in water, and order 49 of 53 clearly different pairs rightly, but its differences are about as far off as the measured ones are large. Against films' etch rates it's 27 kJ/mol (30%) off for Si, Ge and their compounds, and 44 (54%) too low for metals' oxides. It orders only 24 of 35 clear pairs of films rightly, and wrongly makes nitride faster than silica in dilute HF, and Ge slower than Si in H₂O₂.", {"for": ["OH⁻"], "about": "Water's own path also runs in such a bath, so a barrier above water's doesn't mean that this etchant slows the step."}, {"for": ["H₂O₂, as an oxidant", "HO₂⁻, as an oxidant", "peracetic acid, as an oxidant"], "about": "In our oxidations by peroxides, ωB97M-V is on average 14 kJ/mol (about 12% of the barrier) above CCSD(T) at 100 highest saddles whose O–O is over 1.7 Å, by up to 49, but on average level with it at 292 shorter ones. So a barrier with a long O–O is probably too high, and its choice between two mechanisms with unlike O–O lengths is unreliable."}, {"for": ["H₂O₂, as an oxidant", "HO₂⁻, as an oxidant", "peracetic acid, as an oxidant"], "about": "The products' complex is the lowest oxidised form that was found, which may lie further steps beyond the last saddle."}], "members": [{"member": "water", "ωB97M-V": 16.5, "PBE0-D3(BJ)": 30.4, "r²SCAN-D4": 28.9, "LC-ωPBE-D3(BJ)": 39.4, "ωB97M-V in C-PCM": 36.4}, {"member": "OH⁻", "ωB97M-V": 35.5, "PBE0-D3(BJ)": 47.3, "r²SCAN-D4": 36.6, "LC-ωPBE-D3(BJ)": 46.2, "ωB97M-V in C-PCM": 45.7}, {"member": "HF", "ωB97M-V": 24.0, "PBE0-D3(BJ)": 46.8, "r²SCAN-D4": 42.7, "LC-ωPBE-D3(BJ)": 55.6, "ωB97M-V in C-PCM": 42.8}, {"member": "F⁻", "ωB97M-V": 12.3, "PBE0-D3(BJ)": 23.5, "r²SCAN-D4": 12.9, "LC-ωPBE-D3(BJ)": 21.4, "ωB97M-V in C-PCM": 8.9}, {"member": "HF₂⁻", "ωB97M-V": -12.2, "PBE0-D3(BJ)": -0.2, "r²SCAN-D4": -12.6, "LC-ωPBE-D3(BJ)": 0.6, "ωB97M-V in C-PCM": -17.6}, {"member": "H₂O₂, as an oxidant", "ωB97M-V": 9.7, "PBE0-D3(BJ)": 13.0, "r²SCAN-D4": 4.9, "LC-ωPBE-D3(BJ)": 33.0}, {"member": "HO₂⁻, as an oxidant", "ωB97M-V": 29.9, "PBE0-D3(BJ)": 41.7, "r²SCAN-D4": 32.1, "LC-ωPBE-D3(BJ)": 38.9, "ωB97M-V in C-PCM": 41.2}, {"member": "peracetic acid, as an oxidant", "ωB97M-V": 0.2, "PBE0-D3(BJ)": 11.0, "r²SCAN-D4": -0.6, "LC-ωPBE-D3(BJ)": 18.9, "ωB97M-V in C-PCM": 17.0}]}, {"quantity": "the free energy of the whole reaction with the neutral reagent, between separate molecules with no explicit water at 25 °C, in kJ/mol", "methods_and_checks": ["Each cluster is a free molecule, whose name gives the bond that breaks after a dash, or as atoms 1 and 2 of its SMILES, and one step's rate isn't a film's etch rate. The functionals' values are def2-TZVPD single points by PySCF 2.15.1, in SMD water unless another continuum is named, on B3LYP-D4's structures, which a learned potential proposed, and with B3LYP-D4's vibrations. Any CCSD(T) is Psi4 1.11's DLPNO, with MP2's correction to the basis limit and ωB97M-V's solvation. The separate reactants are the cluster alone, and the etchant with its waters, each at 1 mol/L but for water, which is pure.", "Against eight measured equilibria, ωB97M-V's net reactions are 28 kJ/mol (109%) too favourable for the four in which HF replaces a borate's OH, and 6 (47%) off on average for the rest.", {"for": ["HF"], "about": "Against the NBS tables (Wagman et al., J. Phys. Chem. Ref. Data 11, Suppl. 2, 1982), ωB97M-V in SMD hydrates a lone HF 14 kJ/mol (43%) too weakly, and a water 4 kJ/mol (16%) too strongly, which by itself makes the side with HF too high."}], "members": [{"member": "water", "ωB97M-V": -155.3, "PBE0-D3(BJ)": -138.2, "r²SCAN-D4": -151.1, "LC-ωPBE-D3(BJ)": -141.4, "CCSD(T)": -155.6, "ωB97M-V in C-PCM": -159.3}, {"member": "HF", "ωB97M-V": -167.1, "PBE0-D3(BJ)": -149.0, "r²SCAN-D4": -165.8, "LC-ωPBE-D3(BJ)": -150.9, "CCSD(T)": -169.9, "ωB97M-V in C-PCM": -168.6}, {"member": "H₂O₂, as an oxidant", "ωB97M-V": -582.6, "PBE0-D3(BJ)": -561.0, "r²SCAN-D4": -578.5, "LC-ωPBE-D3(BJ)": -570.4, "CCSD(T)": -600.0, "ωB97M-V in C-PCM": -585.2}, {"member": "peracetic acid, as an oxidant", "ωB97M-V": -585.9, "PBE0-D3(BJ)": -562.0, "r²SCAN-D4": -572.4, "LC-ωPBE-D3(BJ)": -574.8, "CCSD(T)": -600.6, "ωB97M-V in C-PCM": -586.6}], "agreement": {"margin": 4.0, "all methods": {"on_each_member's_sign": {"agree": 4, "disagree": 0}, "on_each_pair's_order": {"agree": 5, "disagree": 1}}, "PBE0-D3(BJ) against ωB97M-V": {"on_each_member's_sign": {"agree": 4, "disagree": 0}, "on_each_pair's_order": {"agree": 5, "disagree": 0, "too_close_to_tell": 1}, "mean_difference": 20.2, "mean_absolute_difference_as_percent_of_the_mean_size": 5.4, "mean_absolute_difference_in_changes_between_members_as_percent_of_their_mean_size": 1.4}, "r²SCAN-D4 against ωB97M-V": {"on_each_member's_sign": {"agree": 4, "disagree": 0}, "on_each_pair's_order": {"agree": 5, "disagree": 0, "too_close_to_tell": 1}, "mean_difference": 5.78, "mean_absolute_difference_as_percent_of_the_mean_size": 1.5, "mean_absolute_difference_in_changes_between_members_as_percent_of_their_mean_size": 2.1}, "LC-ωPBE-D3(BJ) against ωB97M-V": {"on_each_member's_sign": {"agree": 4, "disagree": 0}, "on_each_pair's_order": {"agree": 5, "disagree": 0, "too_close_to_tell": 1}, "mean_difference": 13.4, "mean_absolute_difference_as_percent_of_the_mean_size": 3.6, "mean_absolute_difference_in_changes_between_members_as_percent_of_their_mean_size": 1.0}, "CCSD(T) against ωB97M-V": {"on_each_member's_sign": {"agree": 4, "disagree": 0}, "on_each_pair's_order": {"agree": 5, "disagree": 0, "too_close_to_tell": 1}, "mean_difference": -8.8, "mean_absolute_difference_as_percent_of_the_mean_size": 2.4, "mean_absolute_difference_in_changes_between_members_as_percent_of_their_mean_size": 3.7}, "ωB97M-V in C-PCM against ωB97M-V": {"on_each_member's_sign": {"agree": 4, "disagree": 0}, "on_each_pair's_order": {"agree": 5, "disagree": 0, "too_close_to_tell": 1}, "mean_difference": -2.2, "mean_absolute_difference_as_percent_of_the_mean_size": 0.6, "mean_absolute_difference_in_changes_between_members_as_percent_of_their_mean_size": 0.6}}}]}